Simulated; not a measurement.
{"formula": "K3Y2PuSe6", "space_group": "C2/m", "property": "orbital make-up of the electronic states", "method": {"name": "r²SCAN+rVV10, with Löwdin's projections of the states", "program": "our DFT code", "known_error": "In our tests on 61 crystals, our DFT code and VASP agreed within 0.05 eV on a centre and 1 point on a share nine times in ten, but another choice of orbitals often changes a share by 10 to 60% of itself, and typically moves a centre by 0.1 eV, or by 0.3 for an early metal's d and 0.7 for a metal's p."}, "notes": ["Our DFT code projects the states on free atoms' orbitals, made orthogonal by Löwdin's method, and our own script averages over energy, so counts and shares are approximate.", "A shell's centre is the mean energy of the middle 80% of its filled states, over all its element's atoms, and its marks are the means around their 10% and 90% points. Its count includes its share of the bonds, so a formally empty shell has one too.", "Energies are from the valence-band top, and states are counted down to −12 eV, or −17 for K 3p, Y 4d, Pu 6d and Se 4p. A shell may have gaps between its marks, so its centre is a mean and needn't be a level. Weight in a distant band can pull a mark far out, and the centre too.", "In reality the 5f states of Pu are much changed by spin–orbit coupling and by correlation, which are left out, so their figures are only a rough guide.", "The shares of the highest filled and the lowest empty state are means over any states that are degenerate with them. Those within 0.3 eV can differ, since a flatter band nearby can outweigh that state.", "The rest of the states lies in shells that aren't named, such as most elements' outer s, or in no orbital, as between the atoms. Most metals' empty p shells aren't projected on, so their neighbours' counts and shares take in part of that weight.", "The d shells of Y and Pu are wide enough to take in part of the neighbours' states, so their weight in the filled states can be too high.", "These states are calculated without spin–orbit coupling, which would split Se 4p.", "The remaining notes are on the crystal's structure and ground state.", "A partly filled 5f shell has several states in r²SCAN, and a calculation can end in one that is up to 0.1 eV per atom above the lowest, with another gap and another ranking of the magnetic orders.", "r²SCAN puts the filled 5f levels of plutonium too high and the empty ones too low, so the real gap may be much wider than r²SCAN's.", "With spin–orbit coupling a gap in r²SCAN+rVV10 is usually too narrow, so it needn't be nearer the real one than the gap without.", "r²SCAN+rVV10 can choose the wrong magnetic order, or give one to a crystal that really has none."], "caution": "The crystal's structure or ground state is in some doubt; see the notes after the results.", "structure": {"cell": {"a": 7.321, "b": 12.634, "c": 7.922, "beta": 107.92}, "sites": [["K", "2a", 0, 0, 0], ["K", "4g", 0, 0.3342, 0], ["Y", "4h", 0, 0.1667, 0.5], ["Pu", "2d", 0, 0.5, 0.5], ["Se", "4i", 0.2306, 0, 0.7087], ["Se", "8j", 0.239, 0.3309, 0.7087]], "relaxed_in": "r²SCAN+rVV10", "starting_structure": "a calculated one from the Alexandria database"}, "values": {"filled_shells": {"K 3p": {"electrons_per_atom": 6.0, "centre_eV": -13.95, "lower_mark_eV": -14.1, "upper_mark_eV": -13.7}, "Y 4d": {"electrons_per_atom": 1.7, "centre_eV": null, "lower_mark_eV": null, "upper_mark_eV": -1.9}, "Pu 6d": {"electrons_per_atom": 2.0, "centre_eV": null, "lower_mark_eV": null, "upper_mark_eV": -2.1}, "Pu 5f": {"electrons_per_atom": 5.3, "centre_eV": -0.57, "lower_mark_eV": -1.9, "upper_mark_eV": 0.0}, "Se 4p": {"electrons_per_atom": 4.8, "centre_eV": -2.37, "lower_mark_eV": -3.5, "upper_mark_eV": -1.5}}, "shares_within_0.3_eV_of_the_valence_band_top_percent": {"Pu 5f": 91, "Se 4p": 7, "Y 4d": 1, "the rest": 1}, "shares_within_0.3_eV_of_the_conduction_band_bottom_percent": {"Pu 5f": 87, "Se 4p": 7, "Y 4d": 3, "the rest": 2}, "shares_of_the_highest_filled_state_percent": {"Pu 5f": 98, "Se 4p": 2}, "shares_of_the_lowest_empty_state_percent": {"Pu 5f": 88, "Y 4d": 6, "Se 4p": 4, "the rest": 2}, "other_spins_edge_below_the_valence_band_top_eV": 0.96, "other_spins_edge_above_the_conduction_band_bottom_eV": 0.61, "top_and_bottom_have_opposite_spins": false}, "ground_state": {"method": "r²SCAN+rVV10", "program": "our DFT code", "energy_above_hull_meV_per_atom": 1, "magnetic_order": "ferromagnetic", "kind_of_order_is_decided_in_this_method": false}, "notes_on_the_results": {"notes": ["Part of Y 4d lies far down, among the s bands, which pull its lower mark down to −11.0 eV, and can pull its centre too, which comes out at −3.33 eV, so neither is given as a value.", "Part of Pu 6d lies far down, among the s bands, which pull its lower mark down to −12.4 eV, and can pull its centre too, which comes out at −4.43 eV, so neither is given as a value.", "The highest energy at which K 3p holds most of the states is −13.83 eV, and the next band begins 0.80 eV above that.", "The remaining notes are on the crystal's structure and ground state.", "The ground state's moments on plutonium are the spins alone, without the orbital moments that spin–orbit coupling brings. The real moments on plutonium, and their order, may be quite different, or they may vanish.", "The magnetic order is undecided, since the lowest states are too close to rank with confidence. The spins lie 7.3 Å or more apart and hardly couple, so they would be paramagnetic at all but the lowest temperatures."]}, "run_times": {"this_property": ["Our DFT code, r²SCAN+rVV10 single point with density of states (12 atoms, 100 k-points, 648-point k-mesh for the density of states, spin-polarised): 4.2 min on 16 vCPUs (Intel Xeon)."]}}